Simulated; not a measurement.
{"formula": "Sr4PdGa", "space_group": "C2/c", "property": "Bader charges", "method": {"name": "r²SCAN, with Bader's analysis of the density", "program": "our DFT code", "known_error": "In our tests on over 100 crystals, our DFT code's and VASP's mean charges of an element differed by 0.01 e in the median, and by about 0.3 e at most, in perchlorates, where our DFT code's match a calculation with all the electrons."}, "notes": ["A Bader charge is not an oxidation state: in a salt it's usually smaller, and in an alloy it also counts how the atoms share the space.", "Our own script averages the atoms' charges, and gives any maximum of the density on a bond between two like atoms of a non-metal or metalloid to those atoms.", "Electrons between the atoms, as in an electride, count as an atom's unless the density has a maximum there."], "caution": "The crystal's structure or ground state is in some doubt; see the notes after the results.", "structure": {"cell": {"a": 10.026, "b": 14.69, "c": 7.198, "beta": 123.77}, "sites": [["Sr", "8f", 0.124, 0.1786, 0.0904], ["Sr", "8f", 0.205, 0.4434, 0.2692], ["Pd", "4e", 0, 0.005, 0.25], ["Ga", "4e", 0, 0.6357, 0.25]], "relaxed_in": "r²SCAN", "starting_structure": "a calculated one from the Alexandria database"}, "values": {"mean_charges_e": {"Sr": 1.12, "Pd": -1.93, "Ga": -2.55}, "mean_basin_volumes_Å3": {"Sr": 28.0, "Pd": 44.7, "Ga": 63.5}}, "ground_state": {"method": "r²SCAN", "program": "our DFT code", "energy_above_hull_meV_per_atom": 52, "magnetic_order": "ferromagnetic"}, "notes_on_the_results": {"notes": ["The remaining notes are on the crystal's structure and ground state.", "DFT often gives a metal weak moments that the real one lacks, so this one's may not be real."]}, "run_times": {"this_property": ["Our DFT code, r²SCAN single point with Bader charges (12 atoms, 224 k-points, spin-polarised): 1.8 min on 16 vCPUs (Intel Xeon)."]}}